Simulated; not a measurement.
{"formula": "FeRhAu2", "space_group": "P4mm", "property": "Mössbauer parameters", "of": {"nucleus": "197Au"}, "method": {"name": "r²SCAN", "program": "dft", "known_error": "Those of linear gold(I) were 11 to 38% too small, and those of square-planar gold(III) up to 1.9 mm/s off, most of all where the measured one is near zero. These runs use the DFT code's usual PAW data, as the ground state did."}, "notes": ["The hyperfine field rests on the calculated magnetic order, leaves out its orbital and dipolar parts, which can be as large, and isn't given as a value. It has hardly been tested at this nucleus, and may be several times off.", "Spin–orbit coupling is left out, which can move the gradients at and beside Au. In our tests it moved some heavy elements' by next to nothing, and Bi's in Bi₂Se₃ by over half.", "The gradients are those of the magnetic state, whose order, uneven filling of the orbitals or slight distortion can give a site a gradient or an asymmetry that the structure's symmetry forbids.", "The remaining notes are on the crystal's structure and ground state.", "r²SCAN puts the magnetic metals Cr, Fe and Co too low in energy beside many of their compounds, so one that has been made can seem unstable, most of all where that element is among its competing phases.", "The magnetic orders were compared without spin–orbit coupling, which is strong on Rh, and can change which is lowest.", "r²SCAN can give a metal moments that are too large, or that the real one lacks, and can choose the wrong order."], "structure": {"cell": {"a": 2.903, "c": 7.363}, "sites": [["Fe", "1a", 0, 0, 0], ["Rh", "1b", 0.5, 0.5, 0.1981], ["Au", "1a", 0, 0, 0.4679], ["Au", "1b", 0.5, 0.5, 0.7528]], "relaxed_in": "r²SCAN", "starting_structure": "a calculated one from the Alexandria database"}, "values": {"sites": {"Au1": {"isomer_shift_mm_per_s": null, "quadrupole_splitting_mm_per_s": 0.15, "Vzz_1e21_V_per_m2": 1.44, "asymmetry": 0, "Vzz_axis": "along c", "contact_hyperfine_field_T": null}, "Au2": {"isomer_shift_mm_per_s": null, "quadrupole_splitting_mm_per_s": -0.08, "Vzz_1e21_V_per_m2": -0.74, "asymmetry": 0, "Vzz_axis": "along c", "contact_hyperfine_field_T": null}}}, "ground_state": {"method": "r²SCAN", "program": "dft", "energy_above_hull_meV_per_atom": 99, "magnetic_order": "ferromagnetic"}, "notes_on_the_results": {"notes": ["The parameters are for atoms at rest. Velocities are for the γ ray of 77.3 keV. The splitting has the sign of eQVzz, for the ground level's tabulated quadrupole moment Q of +547 mb (Stone, IAEA, INDC(NDS)-0833, 2021). A site's number counts its element's sites in the structure's order.", "At Au1 the isomer shift comes out as +0.35 mm/s.", "At Au1 the calculation gives a contact hyperfine field of −85.9 T, counted as positive along the crystal's net spin moment.", "At Au2 the isomer shift comes out as +1.17 mm/s.", "At Au2 the calculation gives a contact hyperfine field of −150.1 T, counted as positive along the crystal's net spin moment.", "By Löwdin's projections in the DFT code, Au1's d orbitals hold 9.75 electrons, and dxy + dx²−y² − (dxz + dyz)/2 − dz² is +0.01, with z along the axis of Vzz; Au2's d orbitals hold 9.72 electrons, and dxy + dx²−y² − (dxz + dyz)/2 − dz² is 0.00, with z along the axis of Vzz. These counts move charge from anions to cations, so they compare only between sites with like neighbours, and to about 0.03 electron. A positive imbalance makes Vzz more positive, but uneven p orbitals, which aren't counted, often outweigh it.", "The isomer shift is against a source in Pt, from the density at the nucleus by a straight line that is fitted to the measured shifts of 12 sites. It misses those by nearly a fifth of their range, so the shift isn't given as a value."]}, "run_times": {"this_property": ["r²SCAN single point with electric field gradients (4 atoms, 15,884 k-points, spin-polarised): 2.2 min on 16 vCPUs (Intel Xeon).", "r²SCAN single point with electric field gradients on a coarser k-mesh as a check (4 atoms, 6,272 k-points, spin-polarised): 2.4 min on 4 vCPUs (Intel Xeon).", "r²SCAN single point (4 atoms, 4,096 k-points, spin-polarised): 2.6 min on 4 vCPUs (AMD EPYC).", "Together these used 55 vCPU-minutes."]}}